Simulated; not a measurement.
{"formula": "Nb2RhAl3", "space_group": "P6_3/mmc", "property": "surface energy and work function", "of": {"face": "(0 0 0 1)", "termination": "half a plane of Al, with Nb at 1.40 Å beneath it as cut"}, "method": {"name": "r²SCAN on a slab", "program": "dft", "known_error": "In our r²SCAN tests, work functions were 0.2 eV too low on average and up to 0.7 (37 faces of 16 crystals), and five elements' mean surface energies within 21% of measurement; compounds' are untested."}, "notes": ["The surface stress is rough: in our test on one face of a metal, it went from 0.8 to 1.9 N/m with the mesh and the thickness.", "The cut leaves half of one plane on each side, and a face that ends in a whole plane can have very different values.", "The cut breaks 38.4 Nb–Al (2.94 to 2.95 Å), 12.8 Rh–Al (2.49 Å), 8.5 Al–Al (2.64 Å) and 4.3 Nb–Nb (2.80 Å) bonds per nm², for the two new faces together.", "The slab is bare and stoichiometric. A learned potential (PET-OMat) chose its cut and starting positions, from which r²SCAN relaxed it. A reconstruction may have been missed, and no other thickness was tried."], "values": {"surface_energy_J_per_m2": 2.5, "work_function_eV": 4.39, "tensile_surface_stress_averaged_over_directions_N_per_m": 2.6, "outer_atoms_move_out_from_slab_middle_A": {"Al": {"least": -0.29, "greatest": -0.17}}}, "structure": {"cell": {"a": 5.203, "c": 7.885}, "sites": [["Nb", "4f", "1/3", "2/3", 0.0724], ["Rh", "2a", 0, 0, 0], ["Al", "6h", 0.8307, 0.6614, 0.25]], "relaxed_in": "r²SCAN", "starting_structure": "a calculated one from the Open Quantum Materials Database", "slab": {"atoms": 48, "thickness_A": 15.8, "surface_cell": {"a": 5.2, "b": 9.01, "gamma": 90.0}}}, "ground_state": {"method": "r²SCAN", "program": "dft", "energy_above_hull_meV_per_atom": 0, "magnetic_order": "none"}, "notes_on_the_results": {"notes": ["Another cut of this face gives 2.5 J/m², as the mean of its two sides."]}, "run_times": {"this_property": ["The learned potential PET-OMat, first guess at the structure, which DFT may not use (12 atoms): 11 s on 4 vCPUs (AMD EPYC).", "The learned potential PET-OMat, screening and relaxations of candidate slabs, 3 runs (at most 112 atoms): from 61 s (1 face) to 4.2 min (12 faces) on 16 vCPUs (AMD EPYC), summing to 6.4 min.", "r²SCAN relaxation in a fixed cell, 6 runs (cell with vacuum): from 12 s (24 atoms, 49 k-points, 6 steps) to 1.9 min (36 atoms, 28 k-points, 7 steps) on 16 vCPUs, summing to 6.6 min.", "r²SCAN single point, 9 runs: from 12 s (24 atoms, 121 k-points, cell with vacuum) to 4.5 min (72 atoms, 36 k-points, cell with vacuum) on 16 vCPUs, summing to 11 min.", "r²SCAN single point, 2 runs (12 atoms): 28 s (1,089 k-points) and 2.7 min (1,122 k-points) on 4 vCPUs (Intel Xeon).", "Together these used 6.5 vCPU-hours.", "These runs were for 6 cuts of its faces together."]}}